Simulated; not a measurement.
{"formula": "Sr3ZnPdO6", "space_group": "R-3c", "property": "point defect", "of": {"defect": "Sr vacancy"}, "method": {"name": "HSE06 supercell at one k-point, with the atoms held where r²SCAN left them after a search in PBEsol, and corrected for its size", "program": "VASP 6.6.1, with our DFT code for the band gap and the permittivities, and pydefect 0.10.1 for the correction", "known_error": "This sort of defect wasn't checked systematically, but donors' levels deeper than 0.1 eV were 0.3 eV from measured ones on average, and anion vacancies' 0.5 eV; it binds localised holes less deeply than our study in r²SCAN, by up to 2 eV in the widest gaps."}, "notes": ["Charges from +2 to −2 were calculated, in a supercell of 66 atoms whose images lie 9.6 Å apart. There, at one mean-value k-point, away from Γ, VASP relaxed 35 defect structures with PBEsol, and then, with r²SCAN, the best at each charge that the defect held. A relaxation stops, often at its first step in the second functional, once it is predicted to gain under 4 meV more in the first or 8 meV in the second, and that gain is counted. One that runs out of steps may have up to 50 meV left. The size correction (after Kumagai and Oba) uses a static permittivity of 13.1 to 14.1 by axis.", "At a charge of 0 or above, the vacancy's holes can bond the anions around it in many ways. So further starting structures brought those anions together, or moved one towards the empty site. The most promising new structures, if any, were also relaxed in r²SCAN, and count where it finds them clearly lower. A still lower one isn't ruled out.", "Only the nearest neighbours are listed, so longer bonds may be left out.", "The remaining notes are on the crystal's structure and ground state.", "The gap of an oxide of Zn, Cd, In or tetravalent Sn in r²SCAN is often half the real one."], "caution": "Some of these results are doubtful; see the notes after them.", "structure": {"cell": {"a": 9.607, "c": 11.12}, "sites": [["Sr", "18e", 0.3658, 0, 0.25], ["Zn", "6a", 0, 0, 0.25], ["Pd", "6b", 0, 0, 0], ["O", "36f", 0.0211, 0.1731, 0.3871]], "relaxed_in": "r²SCAN", "starting_structure": "a guess, made by putting other elements into another crystal's structure, and relaxing or resizing it with learned potentials"}, "values": {"host_band_gap_eV": 3.83, "stable_charges": null, "transition_levels": [{"charges": "+2/0", "above_valence_band_eV": null, "below_conduction_band_eV": null}, {"charges": "0/-1", "above_valence_band_eV": 0.59, "below_conduction_band_eV": 3.23}, {"charges": "-1/-2", "above_valence_band_eV": 0.76, "below_conduction_band_eV": 3.07}]}, "ground_state": {"method": "r²SCAN", "program": "our DFT code", "energy_above_hull_meV_per_atom": 0, "magnetic_order": "none"}, "notes_on_the_results": {"notes": ["VASP then ran HSE06 on four of the defect's structures and on the perfect cell, with the atoms held. Those are the states that were stable in r²SCAN or might become so, and the hybrid hasn't tested any other charge. The valence-band top is the perfect cell's highest level, moved by r²SCAN's step from its k-point to the true top, and the gap of 3.8 eV is HSE06's by our DFT code.", "As the Fermi level rises through the gap, the defect's charge seems to go from +2 to 0, then −1, then −2. (+2/0) isn't settled: at a charge of +1, its electron might trap itself in so polar a crystal, and no distortion that would trap it was calculated. Whatever that state's energy, the charges +2 and 0 cross 0.03 eV above the valence-band top and 3.79 eV below the conduction-band bottom. The charge of 0 may not be stable at all, since the state at a charge of +1 may lie lower. (0/−1) lies 0.59 eV above the valence-band top and 3.23 eV below the conduction-band bottom. (−1/−2) lies 0.76 eV above the valence-band top and 3.07 eV below the conduction-band bottom.", "Counting from the valence-band top, the study from r²SCAN's energies, in the same gap, has (0/−1) unsettled at 0.29 eV; (−1/−2) at 0.91 eV. That study's energy at a charge of −1 isn't plain r²SCAN's, whose self-interaction tends to spread a carrier. The trapped hole's energy is taken from its orbital, as calculated in the same structure without that carrier.", "At a charge of −2, its 8 nearest O (at first 2.48 to 2.71 Å away) move about 0.15 Å outwards. At a charge of −1, with one unpaired electron and 62% of the atoms' spin on one O, its 8 nearest O (at first 2.48 to 2.71 Å away) move about 0.1 Å outwards. At a charge of 0, its 8 nearest O (at first 2.48 to 2.71 Å away) move by up to 0.3 Å outwards and 0.7 Å inwards, and two O have formed a bond of 1.48 Å. At a charge of +2, one O atom nearby moves 1.4 Å, and then has 1 O at 1.47 Å, while one other O atom moves 1.4 Å, and 4 atoms have between them formed 2 O–O bonds of 1.48 Å.", "At a charge of +2, HSE06 leaves a force of 1.0 eV/Å, net of any in the perfect cell, on an atom, so that state might gain up to some tenths of an eV by relaxing. With self-interaction taken out, the study in r²SCAN traps a hole 0.91 eV from the valence-band top, at a charge of −1. Methods can differ by half an eV or more on such a carrier, even on one structure.", "The charge −1 is stable by only 0.09 eV, which is within this method's error, so it may not be stable at all. In such a compound of Pd, HSE06's gap may be too wide as well as too narrow, and the levels' depths err with it."]}, "run_times": {"this_property": ["Our DFT code, r²SCAN single point (22 atoms, 32 k-points): 18 s on 4 vCPUs (Intel Xeon).", "Our DFT code, HSE06 single point with band energies (22 atoms, 32 k-points, bands at 1 k-point): 82 s on 16 vCPUs (Intel Xeon).", "Our DFT code, r²SCAN single point with band energies (22 atoms, 80 k-points, bands at 4 k-points): 24 s on 4 vCPUs (Intel Xeon).", "Our DFT code, r²SCAN DFPT Γ-point phonons, permittivity and Born charges with their ground state (22 atoms, 54 k-points, further k-points of its own for the field's response): 45 s on 16 vCPUs (AMD EPYC).", "pydefect, finite-size charge corrections, 37 runs: 2 to 6 s each on 4 vCPUs, summing to 2.1 min.", "Its runs, timed or not, include those on the perfect crystal, and the semilocal search for the defect's structures."]}}